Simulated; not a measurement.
{"formula": "Y4AuAl3", "space_group": "P4/mmm", "property": "electric field gradients and quadrupole couplings", "method": {"name": "r²SCAN", "program": "dft", "known_error": "These runs use's own PAW data, which differ from the ground state's."}, "notes": ["The gradients are for atoms at rest. Vzz is the tensor's principal value of largest size. A coupling is the size of eQVzz/h, for the isotope's tabulated quadrupole moment Q (Stone, IAEA, INDC(NDS)-0833, 2021). A site's number counts its element's sites in the structure's order.", "Spin–orbit coupling is left out, which can move the gradients at and beside Au. In our tests it moved some heavy elements' by next to nothing, and Bi's in Bi₂Se₃ by over half."], "structure": {"cell": {"a": 3.613, "c": 14.36}, "sites": [["Y", "2g", 0, 0, 0.122], ["Y", "2g", 0, 0, 0.375], ["Au", "1c", 0.5, 0.5, 0], ["Al", "1d", 0.5, 0.5, 0.5], ["Al", "2h", 0.5, 0.5, 0.251]], "relaxed_in": "r²SCAN", "starting_structure": "a calculated one from the Alexandria database"}, "values": {"sites": {"Y1": {"Vzz_1e21_V_per_m2": 0.9, "asymmetry": 0.0}, "Y2": {"Vzz_1e21_V_per_m2": 0.27, "asymmetry": 0.0}, "Au": {"Vzz_1e21_V_per_m2": -3.56, "asymmetry": 0.0, "Vzz_axis": "along c", "isotope": "197Au", "quadrupole_coupling_size_MHz": 47.1, "highest_NQR_line_MHz": 23.5}, "Al1": {"Vzz_1e21_V_per_m2": 0.17, "asymmetry": 0.0, "isotope": "27Al", "quadrupole_coupling_size_MHz": 0.587, "highest_NQR_line_MHz": 0.176}, "Al2": {"Vzz_1e21_V_per_m2": -0.16, "asymmetry": 0.0, "isotope": "27Al", "quadrupole_coupling_size_MHz": 0.556, "highest_NQR_line_MHz": 0.167}}}, "ground_state": {"method": "r²SCAN", "program": "dft", "energy_above_hull_meV_per_atom": 57, "magnetic_order": "none"}, "notes_on_the_results": {"notes": ["By Löwdin's projections in the DFT code, Au's d orbitals hold 9.58 electrons, and dxy + dx²−y² − (dxz + dyz)/2 − dz² is 0.00, with z along the axis of Vzz. These counts move charge from anions to cations, so they compare only between sites with like neighbours, and to about 0.03 electron. A positive imbalance makes Vzz more positive, but uneven p orbitals, which aren't counted, often outweigh it.", "The gradient at Au is less sure than the known error says. Those of linear gold(I) were 11 to 38% too small, and those of square-planar gold(III) up to 1.9 mm/s off, most of all where the measured one is near zero.", "At Y1, Y2, Al1 and Al2, a coarser mesh of k-points may change the gradient by up to a quarter, or by 0.04 × 10²¹ V/m² where it is small."]}, "run_times": {"this_property": ["r²SCAN single point with electric field gradients (8 atoms, 2,048 k-points): 2.0 min on 4 vCPUs (Intel Xeon).", "r²SCAN single point with electric field gradients on a coarser k-mesh as a check (8 atoms, 972 k-points): 56 s on 4 vCPUs (Intel Xeon).", "r²SCAN single point (8 atoms, 484 k-points): 13 s on 4 vCPUs (AMD EPYC).", "Together these used 13 vCPU-minutes."]}}